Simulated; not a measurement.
{"formula": "DyNiGe2", "space_group": "Immm", "property": "relaxed structure and formation energy", "method": {"name": "r²SCAN", "program": "our DFT code", "known_error": "On compounds of trivalent lanthanides with 4f in the core in our tests, it missed measured volumes by 1.5% and five formation enthalpies by 0.1 eV per atom on average. Its competing phases and elements may have used any of our builds. Put on one zero, their energies agreed within 0.13 meV per atom in nine of ten, but about one magnetic run in fifty ended in another state."}, "notes": ["The hull is built from a list of measured and predicted phases of these elements, in the same method. Most of those were relaxed by a learned potential and then loosely by DFT, which in a few left the potential's cell as it was.", "The states at the Fermi level are averaged over about 0.1 eV.", "A label such as Dy1 counts that element's sites, in the structure's order.", "The formation energy is relative to hcp Dy (taken without spin, though weak 5d moments would lower that metal by about 20 meV per atom in r²SCAN with 4f frozen), ferromagnetic fcc Ni and diamond Ge.", "A real form can lie above another if it is made at high pressure or temperature. DFT can also misrank two forms, as r²SCAN puts rutile above anatase, and hcp Co above bcc.", "Dy is calculated as trivalent, with its 4f electrons held in the core, so their moment and levels are left out. Its PAW file is pslibrary's, regenerated with an added f projector that was set by agreement with VASP.", "Holding 4f in the core leaves false steps in formation energy from one lanthanide to the next. The energy above the hull mostly cancels these steps. A frozen 4f shell overstates the lanthanides' contraction."], "values": {"formation_energy_eV_per_atom": -0.742, "energy_above_hull_meV_per_atom": 9, "band_gap_eV": 0.0, "states_at_fermi_level_per_eV_per_atom": 0.36, "unenhanced_sommerfeld_coefficient_mJ_per_K2_per_mol_of_atoms": 0.85, "density_g_per_cm3": 8.76, "volume_Å3_per_atom": 17.36, "magnetic_order_without_4f_moments": "none", "dimensions_of_bonding": 3, "is_polar": false, "nearest_neighbours_Å": {"Ni–Ge": 2.34, "Dy–Ge": 2.9, "Dy–Ni": 3.09}, "neighbours": {"Dy1": "4 Ni at 3.14 Å and 10 Ge (4 at 3.15, 2 at 3.23 and 4 at 3.26 Å)", "Dy2": "8 Ge (4 at 2.90 and 4 at 2.93 Å) and 6 Ni (4 at 3.09 and 2 at 3.15 Å) [1 more Ge at 3.44 Å]", "Ni": "5 Ge at 2.34 to 2.59 Å and 5 Dy (2 at 3.09, 2 at 3.14 and 1 at 3.15 Å)", "Ge1": "2 Ni at 2.38 Å, 1 Ge at 2.52 Å and 4 Dy at 3.26 Å [4 more Ge at 3.08 Å]", "Ge2": "2 Ni at 2.40 Å, 1 Ge at 2.44 Å and 6 Dy (2 at 2.90 and 4 at 3.15 Å)", "Ge3": "3 Ni (2 at 2.34 and 1 at 2.59 Å), 1 Ge at 2.66 Å and 4 Dy (1 at 2.90, 2 at 2.93 and 1 at 3.23 Å) [4 more Ge at 3.08 to 3.11 Å]"}, "shortest_distances_of_other_pairs_Å": {"Dy–Dy": 3.83, "Ni–Ni": 3.84}, "lowest_mixture_of_other_formulas": [{"formula": "Dy4Ni3Ge8", "space_group": "Pmm2", "share_of_atoms": 0.75, "formation_energy_eV_per_atom": -0.741, "structure_is_by_analogy": true}, {"formula": "DyNi2Ge2", "space_group": "I4/mmm", "share_of_atoms": 0.25, "formation_energy_eV_per_atom": -0.723, "structure_is_from": "the Materials Project"}], "energy_above_that_mixture_meV_per_atom": -6}, "measured": ["Measured at an unlisted temperature: a = 4.178 Å, b = 8.865 Å and c = 15.745 Å (Salvador et al., Inorganic Chemistry, 2004; COD 4310637). The relaxed volume is 4.7% smaller. In the measured cell, the relaxed fractional coordinates put every atom within 0.22 Å of its measured place. One Ge atom's 2 nearest Ni in the measured crystal lie at a mean of 2.58 Å, and in the relaxed one the same atoms lie at a mean of 2.38 Å. One Ge atom's nearest Ge in the measured crystal lies at 2.82 Å, and in the relaxed one those two lie 2.66 Å apart. Either the calculation or the measurement may be at fault, since published coordinates are often much less sure than the cell.", "Measured: volume 18.22 Å³/atom (293 K, diffraction)."], "structure": {"cell": {"a": 4.142, "b": 8.449, "c": 15.874}, "sites": [["Dy", "4g", 0, 0.2415, 0], ["Dy", "4i", 0, 0, 0.2043], ["Ni", "8l", 0, 0.2495, 0.3517], ["Ge", "4i", 0, 0, 0.4208], ["Ge", "4j", 0.5, 0, 0.0768], ["Ge", "8l", 0, 0.3423, 0.1961]], "relaxed_in": "r²SCAN", "before_relaxation": {"source": "a measured one from the Crystallography Open Database", "space_group": "Immm", "cell": {"a": 4.178, "b": 8.865, "c": 15.745}, "sites": [["Dy", "4g", 0, 0.2169, 0], ["Dy", "4i", 0, 0, 0.2081], ["Ni", "8l", 0, 0.2648, 0.3466], ["Ge", "4i", 0, 0, 0.4143], ["Ge", "4j", 0.5, 0, 0.0786], ["Ge", "8l", 0, 0.3409, 0.1907]]}}, "notes_on_the_results": {"notes": ["DFT reaches this structure both by itself and after a learned potential has taken the relaxation's first steps. No distortion of lower symmetry was looked for, except any that an order of spins or orbitals brings, so the crystal may be unstable against one.", "The crystal lies 9 meV per atom above another structure of this formula, one from the Materials Project in space group Cmcm. That structure has a formation energy of −0.752 eV per atom and 17.4 Å³ per atom, and is listed with 8 atoms in its primitive cell. On its own mesh of k-points, that structure's gap is zero in r²SCAN. The Materials Project or the COD lists a sample in that space group.", "The relaxed crystal is itself among the listed phases, one from the Materials Project, and the Materials Project or the COD lists a sample in its space group.", "No lower state came from starting with parallel or opposed spins."]}, "run_times": {"relaxation_and_ground_state": ["Our DFT code, r²SCAN single point, 5 runs (16 atoms): from 21 s (135 k-points, light settings) to 33 s (40 k-points, spin-polarised) on 4 vCPUs (AMD EPYC), summing to 2.1 min.", "Our DFT code, r²SCAN single point, 9 runs: from 12 s (16 atoms, 135 k-points, spin-polarised, light settings) to 38 s (32 atoms, 96 k-points, spin-polarised, light settings) on 16 vCPUs (AMD EPYC), summing to 2.9 min.", "Our DFT code, r²SCAN relaxation, 3 runs (16 atoms): from 12 s (60 k-points, 5 steps) to 16 s (384 k-points, 4 steps) on 16 vCPUs (AMD EPYC), summing to 44 s.", "Our DFT code, r²SCAN single point with band energies (16 atoms, 192 k-points, bands at 176 k-points): 24 s on 16 vCPUs (AMD EPYC).", "Together these used 72 vCPU-minutes."]}}